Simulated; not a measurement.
{"formula": "LiBiF4", "space_group": "I4_1/a", "property": "vacancy", "of": {"defect": "Bi vacancy", "charge": 0}, "method": {"name": "r²SCAN supercell, relaxed in a fixed cell", "program": "dft", "known_error": "In 25 pure metals the vacancy's energy was 0.3 eV from the measured one on average and up to 1.1 eV off, and five vacancies other than O's in compounds with a gap were 0.2 to 1.1 eV too low; no alloy or metallic compound was checked, and of magnetic compounds only two oxides, whose O vacancies were 0.3 and 0.9 eV too high."}, "notes": ["It is in a supercell of 60 atoms that repeats every 10.0 Å.", "In the compound the chemical potential of Bi is at most its element's, and wherever it is lower, the vacancy costs less by as much.", "Only the neutral defect was calculated, though in a crystal with a gap a charged one may cost less.", "The values leave out spin–orbit coupling.", "The remaining notes are on the crystal's structure and ground state.", "Without spin–orbit coupling, the gap in r²SCAN of a compound of Pb, Bi or Po can be far wider than the real one, as it is in PbTe and Bi₂Te₃.", "With spin–orbit coupling a gap in r²SCAN is usually too narrow, so it needn't be nearer the real one than the gap without."], "caution": "Some of these results are doubtful; see the notes after them.", "structure": {"origin_choice": 2, "cell": {"a": 5.264, "c": 11.239}, "sites": [["Li", "4a", 0, 0.25, 0.125], ["Bi", "4b", 0, 0.25, 0.625], ["F", "16f", 0.158, 0.0243, 0.795]], "relaxed_in": "r²SCAN", "starting_structure": "a measured one from the Crystallography Open Database"}, "values": {"formation_energy_with_its_atom_put_in_its_element_eV": 9.45, "the_same_with_no_atom_moved_eV": 12.98, "element_as": "rhombohedral Bi (space group R-3m)", "change_of_net_moment_muB": 1.0}, "ground_state": {"method": "r²SCAN", "program": "dft", "energy_above_hull_meV_per_atom": 0, "magnetic_order": "none"}, "notes_on_the_results": {"notes": ["Relaxing moves the nearest atoms: 8 F by 0.08 to 0.30 Å outwards. The distances that shorten by 0.4 Å or more, to under 3.6 Å, are 1 F–Li from 3.00 to 1.98 Å, 1 Bi–Li from 3.72 to 3.22 Å, 1 Li–Li from 3.85 to 3.27 Å, 1 F–Li from 3.98 to 3.49 Å, 2 F–F from 2.90 to 2.49 Å, 3 F–F from 3.54 to 3.04 Å and 1 more, which may include new bonds. One further Li atom moves by 0.6 Å.", "The crystal's gap in r²SCAN is 5.40 eV, and the vacancy leaves 1.0 empty states in it, about 0.6 eV above the valence band, and 2.0 empty states in it, about 1.3 eV above the valence band.", "Many real oxides, nitrides and halides trap a hole on one or two anions beside a cation's vacancy, and a functional without exact exchange tends to spread it. So such a vacancy's empty levels may lie much deeper in the gap, and nothing here shows that it is a shallow acceptor.", "One Li lies 6.5 Å away, about as far as the supercell reaches, yet its bond to one F, which is 5.6 Å from the defect, goes from 1.89 to 2.05 Å. So the distortion may be that of the defect and its copies together, and a lone one's may differ. A learned potential (PET-OMat) gave DFT its first guess. It also pushed the atoms around this vacancy to look for other minima, and the lowest that it reached in that way led DFT to the form that counts. Such a search can miss a still lower one. Six further starting structures for DFT had a new bond between two of the vacancy's anions, or one anion moved into the empty site. Those gave no clearly lower form. Also relaxed: the same site from a starting structure with bonded anions, 0.04 eV higher (its largest move is F's 0.48 Å and its shortest new contact is F–Li at 2.43 Å); the same site from a starting structure with bonded anions, 0.25 eV higher (its largest move is Li's 0.69 Å, its shortest new contact is F–Li at 1.98 Å and its highest filled level lies about 0.6 eV above the valence band); the same site from its first guess, 0.75 eV higher (its largest move is F's 0.34 Å).", "The remaining notes are on the crystal's structure and ground state.", "Learned potentials relaxed some other structures of this formula and put them higher, and DFT didn't calculate them, so one may still be lower."]}, "run_times": {"this_property": ["The learned potential PET-OMat, relaxations of a supercell with a vacancy (59 atoms, 1 defect position): 92 s on 16 vCPUs (AMD EPYC).", "r²SCAN relaxation in a fixed cell, 19 runs (2×2×2 k-mesh): from 10 s (59 atoms, 7 steps) to 95 s (59 atoms, 30 steps) on 16 vCPUs (AMD EPYC), summing to 14 min.", "r²SCAN single point, 25 runs (59 atoms, spin-polarised): from 14 s (2×2×2 k-mesh) to 56 s (3×3×3 k-mesh) on 16 vCPUs (AMD EPYC), summing to 11 min.", "r²SCAN single point, 2 runs (12 atoms): 6 s (40 k-points) and 7 s (135 k-points) on 4 vCPUs (AMD EPYC).", "Together these used 7.1 vCPU-hours.", "Its runs, timed or not, include those on the perfect crystal, but not any shared ones behind its element's energy."]}}